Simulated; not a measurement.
{"formula": "Na2CuGaF7", "space_group": "C2/c", "property": "vacancy", "of": {"defect": "F vacancy", "site": ["F", "8f", 0.1229, 0.3254, 0.0454], "charge": 0}, "method": {"name": "r²SCAN supercell, relaxed in a fixed cell", "program": "dft", "known_error": "In 25 pure metals the vacancy's energy was 0.3 eV from the measured one on average and up to 1.1 eV off, and five vacancies other than O's in compounds with a gap were 0.2 to 1.1 eV too low; no alloy or metallic compound was checked, and of magnetic compounds only two oxides, whose O vacancies were 0.3 and 0.9 eV too high."}, "notes": ["It is in an antiferromagnetic supercell of 132 atoms that repeats every 12.3 Å.", "In the compound the chemical potential of F is at most its element's, and wherever it is lower, the vacancy costs less by as much.", "This functional tends to spread electrons that may really be localised, with a distortion and a deep level, and no starting structure was made to localise a single one.", "Only the neutral defect was calculated, though in a crystal with a gap a charged one may cost less.", "An element's sites are numbered in the order in which the structure lists them.", "The remaining notes are on the crystal's structure and ground state.", "r²SCAN can choose the wrong magnetic order, or give one to a crystal that really has none."], "caution": "Some of these results are doubtful; see the notes after them.", "structure": {"cell": {"a": 12.257, "b": 7.284, "c": 12.824, "beta": 109.76}, "sites": [["Na", "4a", 0, 0, 0], ["Na", "4e", 0, 0.2256, 0.25], ["Na", "8f", 0.2492, 0.4607, 0.256], ["Cu", "4b", 0, 0.5, 0], ["Cu", "4c", 0.25, 0.25, 0], ["Ga", "4d", 0.25, 0.25, 0.5], ["Ga", "4e", 0, 0.7542, 0.25], ["F", "8f", 0.045, 0.0558, 0.673], ["F", "8f", 0.0527, 0.4346, 0.6788], ["F", "8f", 0.0899, 0.3139, 0.4605], ["F", "8f", 0.1229, 0.3254, 0.0454], ["F", "8f", 0.1579, 0.2384, 0.8467], ["F", "8f", 0.2038, 0.023, 0.5387], ["F", "8f", 0.2103, 0.1903, 0.3462]], "relaxed_in": "r²SCAN", "starting_structure": "a calculated one from the Materials Project"}, "values": {"formation_energy_with_its_atom_put_in_its_element_eV": 3.51, "the_same_with_no_atom_moved_eV": 4.23, "element_as": "F₂ molecules", "change_of_net_moment_muB": null}, "ground_state": {"method": "r²SCAN", "program": "dft", "energy_above_hull_meV_per_atom": 10, "magnetic_order": "antiferromagnetic"}, "notes_on_the_results": {"notes": ["Those differ slightly, which adds to the error of any difference between the runs, and can by itself fail a check.", "Of the sites that DFT relaxed, the cheapest is F4.", "Relaxing moves the nearest atoms: 2 Cu by under 0.01 Å on average.", "It has a net moment of 1.22 μB. This cell's electrons don't divide between the spins in whole numbers, as a lone defect's would, so its moment is unsure. The crystal's gap in r²SCAN is 1.21 eV, and the vacancy leaves 1.0 electrons in the conduction band or near it. Further filled levels lie up to about 0.1 eV above the valence band. Electrons or holes crowd the band of so small a cell, and an estimate of that, 0.03 eV, has been taken off the energy. Even so, the vacancy's energy can lie 0.5 eV from a lone one's.", "A learned potential (PET-OMat) gave DFT its first guesses, and found no other low minimum by pushing the atoms around this vacancy. From the undistorted crystal, DFT reached the same energy. Also relaxed: F5 from a pushed guess, whose vacancy moves to a neighbouring F2 site, 0.07 eV higher; F2, 0.19 eV higher (its largest move is F's 1.51 Å, its shortest new contact is F–Ga at 2.14 Å and its highest filled level lies about 1.1 eV above the valence band); F3 from its first guess, 0.22 eV higher (its largest move is F's 1.33 Å, its shortest new contact is F–Ga at 2.13 Å and its highest filled level lies about 1.2 eV above the valence band); F6, 0.23 eV higher; F1, 0.24 eV higher; F5 from its first guess, 0.32 eV higher; F3 from the undistorted crystal, 0.36 eV higher; F7, whose vacancy moves to a neighbouring F3 site, 0.39 eV higher.", "The remaining notes are on the crystal's structure and ground state.", "Without a U, the gap in r²SCAN of a compound with moments on an open d shell can be several times too narrow."]}, "run_times": {"this_property": ["The learned potential PET-OMat, relaxations of a supercell with a vacancy (131 atoms, 7 defect positions): 13 min on 16 vCPUs (AMD EPYC).", "r²SCAN relaxation in a fixed cell, 22 runs (8 k-points, spin-polarised): from 2.3 min (131 atoms, 6 steps) to 14 min (131 atoms, 16 steps) on 16 vCPUs, summing to 2.0 h.", "r²SCAN single point, 30 runs (spin-polarised): from 25 s (44 atoms, 24 k-points) to 7.3 min (131 atoms, 18 k-points) on 16 vCPUs, summing to 95 min.", "r²SCAN relaxation in a fixed cell, with its SCF unconverged, 7 runs (131 atoms, 8 k-points, spin-polarised): from 38 min (2 steps) to 3.8 h (5 steps) on 16 vCPUs, summing to 12 h.", "r²SCAN relaxation in a fixed cell, out of memory, 5 runs (131 atoms, 8 k-points, spin-polarised): 4 to 9 s each on 32 vCPUs, summing to 31 s.", "r²SCAN relaxation in a fixed cell, 5 runs (131 atoms, 8 k-points, spin-polarised): from 1.7 h (11 steps) to 4.5 h (21 steps) on 16 vCPUs, summing to 15 h.", "r²SCAN relaxation in a fixed cell, 2 runs (131 atoms, 8 k-points, spin-polarised, 8 steps): 2.3 to 3.8 h each on 32 vCPUs.", "r²SCAN single point, 2 runs (131 atoms, spin-polarised): 19 min (8 k-points) and 95 min (18 k-points) on 16 vCPUs (Intel Xeon).", "Together these used 705 vCPU-hours.", "Its runs, timed or not, include those on the perfect crystal, but not any shared ones behind its element's energy."]}}